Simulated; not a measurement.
{"formula": "Rh2PtZn3", "space_group": "P4/mmm", "property": "orbital make-up of the electronic states", "method": {"name": "r²SCAN, with Löwdin's projections of the states", "program": "our DFT code", "known_error": "In our tests on 61 crystals, our DFT code and VASP agreed within 0.05 eV on a centre and 1 point on a share nine times in ten, but another choice of orbitals often changes a share by 10 to 60% of itself, and typically moves a centre by 0.1 eV, or by 0.3 for an early metal's d and 0.7 for a metal's p."}, "notes": ["Our DFT code projects the states on free atoms' orbitals, made orthogonal by Löwdin's method, and our own script averages over energy, so counts and shares are approximate.", "A shell's centre is the mean energy of the middle 80% of its filled states, over all its element's atoms, and its marks are the means around their 10% and 90% points. Its count includes its share of the bonds, so a formally empty shell has one too.", "In our tests against measurement (in arXiv:1505.05245 and arXiv:2007.11150), r²SCAN put the d states of Zn and Cd 1.6 to 3.2 eV too high.", "Energies are from the Fermi level, and states are counted down to −12 eV, or −17 for Zn 3d. A shell may have gaps between its marks, so its centre is a mean and needn't be a level. Weight in a distant band can pull a mark far out, and the centre too.", "Densities of states are of both spins, and are converged to about 5%, except beside narrow peaks and in dips. Those at the Fermi level are averaged over about 0.1 eV, so beside a steep edge they take in its tail.", "The rest of the states lies in shells that aren't named, such as most elements' outer s, or in no orbital, as between the atoms. Most metals' empty p shells aren't projected on, so their neighbours' counts and shares take in part of that weight.", "These states are calculated without spin–orbit coupling, which would split Pt 5d."], "caution": "The crystal's structure or ground state is in some doubt; see the notes after the results.", "structure": {"cell": {"a": 3.006, "c": 8.981}, "sites": [["Rh", "2g", 0, 0, 0.3353], ["Pt", "1a", 0, 0, 0], ["Zn", "1d", 0.5, 0.5, 0.5], ["Zn", "2h", 0.5, 0.5, 0.1742]], "relaxed_in": "r²SCAN", "starting_structure": "a calculated one from the Alexandria database"}, "values": {"filled_shells": {"Rh 4d": {"electrons_per_atom": 8.7, "centre_eV": -1.97, "lower_mark_eV": -4.8, "upper_mark_eV": -0.5}, "Pt 5d": {"electrons_per_atom": 9.3, "centre_eV": -3.29, "lower_mark_eV": -6.1, "upper_mark_eV": -1.4}, "Zn 3d": {"electrons_per_atom": 10.0, "centre_eV": -6.9, "lower_mark_eV": -7.4, "upper_mark_eV": -5.8}}, "states_at_the_fermi_level_per_eV_per_atom": 0.33, "mean_states_per_eV_per_atom_in_ranges_from_the_fermi_level": {"−1.5 to 0 eV": 1.07, "−0.3 to 0 eV": 0.42, "0 to 0.3 eV": 0.31, "0 to 1.5 eV": 0.24}, "shares_at_the_fermi_level_percent": {"Rh 4d": 62, "Pt 5d": 10, "Zn 3d": 2, "the rest": 26}, "states_at_the_fermi_level_per_eV_per_atom_of_its_element": {"Rh 4d": 0.62, "Pt 5d": 0.21, "Zn 3d": 0.015}}, "ground_state": {"method": "r²SCAN", "program": "our DFT code", "energy_above_hull_meV_per_atom": 19, "magnetic_order": "none"}, "notes_on_the_results": {"notes": ["Within 1.5 eV of the Fermi level the density of states, per eV and atom and averaged over about 0.1 eV, is highest (1.55) at −0.80 eV. Within 1.5 eV of the Fermi level it is lowest (0.18) at +0.75 eV.", "The remaining notes are on the crystal's structure and ground state.", "Another structure of this formula, one from Alexandria in space group P-3m1, lies 19 meV per atom below the crystal."]}, "run_times": {"this_property": ["Our DFT code, r²SCAN single point with density of states (6 atoms, 576 k-points, 3,872-point k-mesh for the density of states): 36 s on 4 vCPUs (AMD EPYC)."]}}